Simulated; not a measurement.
{"formula": "La2Rh2H5", "space_group": "Imma", "property": "plasma frequency and Fermi velocity", "method": {"name": "r²SCAN", "program": "The DFT code and BoltzTraP2 26.3.1", "known_error": "In our tests on 28 metals, its plasma frequencies missed the measured ones by 13% in the median and were mostly too high, most of all in the magnets Fe and FeSn, at 1.7 and 2.6 times the measured."}, "notes": ["BoltzTraP2 interpolated the bands from 2959 irreducible k-points. The sums over the Fermi surface are at 300 K, without spin–orbit coupling. The plasma frequency is Drude's, unscreened. All electrons are taken to have one mean free path λ, which isn't calculated. Correlations that make electrons heavier are left out."], "structure": {"cell": {"a": 5.355, "b": 15.054, "c": 5.312}, "sites": [["La", "8h", 0, 0.1285, 0.5027], ["Rh", "4a", 0, 0, 0], ["Rh", "4e", 0, 0.25, 0.9972], ["H", "4c", 0.25, 0.25, 0.25], ["H", "8g", 0.25, 0.501, 0.25], ["H", "8h", 0, 0.1272, 0.9951]], "relaxed_in": "r²SCAN", "starting_structure": "a calculated one from the Alexandria database"}, "values": {"plasma_frequency_eV": 4.83, "rms_fermi_velocity_1e5_m_per_s": 5.68, "resistivity_times_mean_free_path_1e-16_ohm_m2": 12.6, "lowest_plasma_frequency_eV": 4.7, "highest_plasma_frequency_eV": 4.92, "resistivity_times_mean_free_path_along_best_axis_1e-16_ohm_m2": 12.0, "resistivity_times_mean_free_path_along_worst_axis_1e-16_ohm_m2": 13.1}, "ground_state": {"method": "r²SCAN", "program": "dft", "energy_above_hull_meV_per_atom": 27, "magnetic_order": "none"}, "notes_on_the_results": {"notes": ["The plasma frequency is 4.92 eV along b, 4.86 along a and 4.70 along c, with a root mean square of 4.83. On their own k-mesh, these sums have 0.33 states per eV and atom at the Fermi level.", "The resistivity times λ is 12.0 × 10⁻¹⁶ Ω m² along a, 12.9 along c and 13.1 along b, with a harmonic mean of 12.6."]}, "run_times": {"this_property": ["r²SCAN single point with band energies, 10 runs (18 atoms, 240 k-points): from 14 s (bands at 422 k-points) to 56 s (bands at 1,479 k-points) on 16 vCPUs (Intel Xeon), summing to 5.5 min.", "BoltzTraP2, band interpolation and Boltzmann transport, 5 runs (18 atoms, 7 bands): from 5 s (166 irreducible k-points) to 72 s (2,959 irreducible k-points) on 4 vCPUs (AMD EPYC), summing to 99 s.", "Together these used 95 vCPU-minutes."]}}